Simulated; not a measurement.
{"formula": "C17H11CoN3O4", "space_group": "Pc", "property": "surface energy and band edges", "of": {"face": "(1 0 -1)", "terminations": ["O, with CH at 1.15 Å, O (out of OH) at 1.37 Å and C at 2.12 Å beneath it as cut", "H, with H (out of OH) at 0.52 Å, O at 0.85 Å, C at 1.01 Å, C at 1.30 Å, C at 1.75 Å and CH2 at 2.05 Å beneath it as cut"]}, "method": {"name": "r²SCAN+rVV10 on a slab", "program": "dft"}, "notes": ["The cut isn't flat, but goes round some atoms.", "The cut breaks 3.1 Co–O (1.99 to 2.18 Å) bonds per nm², for the two new faces together.", "The slab's two sides differ, so its energy and stress are their means, and any pair of numbers is in the order of the terminations.", "The slab is bare and stoichiometric. A learned potential (PET-OMat) chose its cut.", "The remaining notes are on the crystal's structure and ground state.", "Without a U, the gap in r²SCAN+rVV10 of a compound with moments on an open d shell can be several times too narrow.", "r²SCAN+rVV10 can choose the wrong magnetic order, or give one to a crystal that really has none."], "caution": "Some of these results are doubtful; see the notes after them.", "values": {"mean_surface_energy_J_per_m2": null, "ionisation_energy_eV": null, "electron_affinity_eV": null}, "structure": {"cell": {"a": 7.526, "b": 9.268, "c": 12.096, "beta": 122.24}, "sites": [["Co", "2a", 0.0005, 0.2481, 0.0012], ["C", "2a", 0.0241, 0.298, 0.4646], ["C", "2a", 0.1416, 0.0843, 0.2544], ["C", "2a", 0.1525, 0.2457, 0.5907], ["C", "2a", 0.1774, 0.4849, 0.6693], ["C", "2a", 0.1762, 0.0945, 0.9166], ["C", "2a", 0.2308, 0.3405, 0.6955], ["C", "2a", 0.2717, 0.006, 0.8585], ["C", "2a", 0.4134, 0.1521, 0.2307], ["C", "2a", 0.4827, 0.0184, 0.8978], ["C", "2a", 0.5532, 0.0632, 0.3322], ["C", "2a", 0.6069, 0.3438, 0.5846], ["C", "2a", 0.625, 0.4927, 0.5825], ["C", "2a", 0.637, 0.1073, 0.0136], ["C", "2a", 0.7109, 0.2733, 0.7045], ["C", "2a", 0.746, 0.4336, 0.1997], ["C", "2a", 0.8453, 0.4885, 0.816], ["C", "2a", 0.9781, 0.4449, 0.4458], ["O", "2a", 0.0284, 0.042, 0.9245], ["O", "2a", 0.2393, 0.2222, 0.9528], ["O", "2a", 0.6602, 0.0773, 0.1203], ["O", "2a", 0.735, 0.2044, 0.9924], ["N", "2a", 0.0555, 0.4634, 0.048], ["N", "2a", 0.2089, 0.1608, 0.1894], ["N", "2a", 0.8269, 0.344, 0.8171], ["H", "2a", -0.024, 0.0917, 0.2197], ["H", "2a", 0.1898, 0.1317, 0.6052], ["H", "2a", 0.2329, 0.4361, 0.2472], ["H", "2a", 0.3293, 0.3038, 0.7955], ["H", "2a", 0.4632, 0.2146, 0.1766], ["H", "2a", 0.5145, 0.2816, 0.4957], ["H", "2a", 0.5482, 0.4469, -0.0082], ["H", "2a", 0.7145, 0.0556, 0.3581], ["H", "2a", 0.7023, 0.1569, 0.7106], ["H", "2a", 0.7623, 0.3176, 0.1985], ["H", "2a", 0.9624, 0.2242, 0.3829]], "relaxed_in": "r²SCAN+rVV10", "starting_structure": "a measured one from the Crystallography Open Database", "slab": {"atoms": 216, "thickness_A": 22.5, "surface_cell": {"a": 9.27, "b": 10.29, "gamma": 90.0}}}, "ground_state": {"method": "r²SCAN+rVV10", "program": "dft", "energy_above_hull_meV_per_atom": 212, "magnetic_order": "ferromagnetic", "kind_of_order_is_decided_in_this_method": false}, "notes_on_the_results": {"notes": ["As cut, the slab has an electric field inside, from a polar cut or from charge that passes between its sides, and it wasn't relaxed. Another termination of this face needn't have one. Such a field tilts a slab's levels, and makes its energy depend on its thickness. So its figures are unreliable, and none is given as a value.", "The remaining notes are on the crystal's structure and ground state.", "The magnetic order is undecided, since the lowest states are too close to rank with confidence. The spins lie 7.5 Å or more apart and hardly couple, so they would be paramagnetic at all but the lowest temperatures."], "on_the_method": {"known_error": "None applies, since it gives no value."}}, "run_times": {"this_property": ["The learned potential PET-OMat, first guess at the structure, which DFT may not use (72 atoms): 39 s on 4 vCPUs (AMD EPYC).", "The learned potential PET-OMat, screening and relaxations of candidate slabs, 9 runs: from 8 s (at most 96 atoms) to 7.7 min (at most 200 atoms, 6 faces) on 16 vCPUs, summing to 34 min.", "r²SCAN+rVV10 single point, 15 runs (spin-polarised): from 38 s (72 atoms, 3×3×3 k-mesh) to 13 min (216 atoms, 30 k-points, cell with vacuum) on 16 vCPUs, summing to 65 min.", "r²SCAN+rVV10 single point, 3 runs (216 atoms, spin-polarised, cell with vacuum): from 12 min to 15 min (both of those: 30 k-points) on 32 vCPUs, summing to 40 min.", "r²SCAN+rVV10 single point with band energies (72 atoms, 12 k-points, bands at 1 k-point, spin-polarised): 24 s on 16 vCPUs (AMD EPYC).", "HSE06 single point with band energies (72 atoms, 12 k-points, bands at 2 k-points, spin-polarised): 90 s on 32 vCPUs (AMD EPYC).", "Together these used 49 vCPU-hours.", "These runs were for 6 cuts of its faces together."]}}